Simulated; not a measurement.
{"material": "amorphous SiO₂/largely crystalline HfO₂ with an oxide layer of 75% Al and 25% Ac", "family": "dipole layers between amorphous silica and largely crystalline hafnia", "design": {"dopant": "Ac", "codopant": "Al", "share": 75}, "added_cations_1e14_per_cm2": {"Ac": 1.81, "Al": 5.44}, "method": "Learned potentials made this structure. NEP89 quenched the two films, and PET-MAD relaxed them, and then, with every mass set to 25 u, melted the middle of the stack at 5000 K, held it at 3200 K for 4.5 ps, cooled it to 1400 K in 9 ps and then to 100 K, and relaxed it. r²SCAN at 500 eV (PAW, Γ point, dipole correction) then relaxed it for up to 12 steps, towards 0.12 eV/Å. Atoms tagged 0 stayed where the potentials put them, and those tagged 2 moved as one body. The undoped stacks' and crystalline oxides' values were calculated beforehand in the DFT code, with the same PAW files. A threshold shift is the vacuum step of a blank, which is the same stack with a layer of HfO₂, less this stack's.", "check_against_measurements": "This method missed its check: for six elements, differences between mean shifts were 0.32 V off, where 0.25 was allowed and predicting no change gives 0.44. That supports a large change's direction, and not its size. The other quantities are unchecked. No measured shift was compared for Ac. Measured with Al alone, in other stacks: +40 mV for each 10¹⁴/cm² (Suarez-Segovia et al., IEEE Electron Device Letters), and +0.12 V for 0.56 nm of its oxide (Zheng et al., IEEE Transactions on Electron Devices, 2022).", "limits": "There is no silicon channel, gate metal or fixed charge, and the layer was put at the interface by hand. The potentials have no explicit long-range electrostatics. PET-MAD's energies favour large dipoles more than r²SCAN's do, so it probably exaggerates differences between layers. The slab's free faces can set its gap. The melt's height is fixed by an assumed volume for each oxide, which the added thickness mostly repeats.", "note": "This is one small glass. Its step scatters from glass to glass by 0.6 to 1.2 V, depending on the layer, so only the mean of many is a prediction. A state's shares are as the DFT code divides it among the atoms, and another division would give other shares.", "zero_of_the_shifts": "The blank only adds HfO₂ to HfO₂, which should shift nothing, yet its vacuum step lies 0.26 ± 0.05 V from that of the stack with no layer, for an unknown cause. So the zero of these shifts is unsure by about that much, and those from the blank were mostly more negative than the measured ones. This layer's mean shift is negative from the blank and positive from the stack with no layer, so the calculation doesn't show which way it moves a threshold.", "threshold_shift_of_all_cells_V": {"mean": -0.082, "standard_error": 0.082, "cells": 128, "mean_from_the_stack_with_no_layer": 0.183}, "r2SCAN": {"vacuum_step_hafnia_less_silica_eV": -2.761, "slab_gap_eV": 2.722, "highest_filled_state_shares": {"O": 0.89, "Si": 0.01, "Hf": 0.0, "Al": 0.02, "Ac": 0.08}, "lowest_empty_state_shares": {"O": 0.41, "Si": 0.0, "Hf": 0.59, "Al": 0.0, "Ac": 0.0}, "threshold_shift_V": 1.392, "largest_force_left_eV_per_angstrom": 0.103, "dopants": {"Ac": {"effective_coordination_number": 4.25, "oxygen_bond_angstrom": 2.411, "share_of_its_oxygens_on_Si": 0.62, "share_of_its_oxygens_on_Hf": 0.25}, "Al": {"effective_coordination_number": 4.32, "oxygen_bond_angstrom": 1.817, "share_of_its_oxygens_on_Si": 0.65, "share_of_its_oxygens_on_Hf": 0.3}}, "Si_O_Si_bridges": 38, "oxygens_on_one_Si": 20, "O_O_bonds": 0}, "structure_from_the_learned_potentials": {"cell_angstrom": [10.5, 10.5, 29.0], "elements": "O O Si O O O O Si Si O O Si O O O Si O O Si Si Si O O Si O O O Si O O Si Si O O O O O Si Si O O O Si Si O O Si O O Si O O O O O O O O O Si O Si Si O O O O Si Si O O Si Hf O O O Hf Hf O O O Hf O Hf O Hf Hf O O Hf Hf O O O O Hf O O O O Hf Hf O Hf Hf O O O O O O O O O Hf Hf Hf Hf O O O O O Hf O O Hf O O O O Hf O O O Hf Hf O O O Hf O O O O O O O O O Al Ac O O O O O Ac Al Al Al Al O Al", "tags": "10001011101011000110110111110011001110110101000100010101111001010000100011221212111121222222212221121212211211221112122212211111111212221122122111111111111111111111", "positions_angstrom": [[8.824, 7.81, 12.172], [0.514, 7.755, 8.171], [7.578, 5.099, 6.21], [5.448, 2.96, 7.564], [10.095, 4.113, 12.906], [6.96, 9.418, 5.993], [0.845, 7.289, 11.817], [6.444, 5.743, 11.638], [3.28, 0.152, 9.736], [1.35, 4.02, 5.625], [0.774, 9.716, 13.262], [0.034, 3.964, 6.61], [1.442, 1.839, 12.891], [1.956, 4.644, 11.679], [3.249, 5.728, 5.856], [6.077, 6.374, 8.464], [7.47, 6.648, 5.636], [9.866, 6.358, 9.943], [8.621, 4.505, 13.278], [3.808, 7.034, 6.62], [5.118, 3.054, 11.174], [5.664, 4.356, 11.932], [5.039, 7.69, 5.791], [8.021, 2.074, 14.775], [7.957, 5.317, 12.047], [7.648, 10.375, 10.606], [6.192, 2.011, 10.454], [2.337, 3.612, 15.742], [6.71, 7.757, 7.897], [0.316, 5.029, 7.801], [6.263, 0.479, 9.919], [1.027, 0.506, 12.133], [4.504, 6.445, 7.994], [2.979, 3.756, 7.697], [7.783, 3.114, 13.568], [2.251, 0.17, 11.045], [9.892, 8.983, 10.141], [4.164, 3.02, 8.521], [9.851, 7.597, 11.017], [1.53, 7.783, 14.966], [4.05, 3.232, 5.373], [1.972, 6.23, 9.656], [5.555, 2.891, 5.958], [9.244, 10.467, 10.201], [9.461, 0.794, 8.804], [3.743, 1.508, 8.929], [9.966, 0.881, 7.274], [4.817, 10.18, 10.2], [0.534, 10.145, 6.962], [2.902, 4.169, 6.105], [2.411, 9.718, 8.701], [6.258, 6.203, 10.064], [6.595, 4.036, 5.445], [4.281, 2.162, 12.182], [0.008, 2.388, 6.998], [6.323, 8.37, 15.758], [1.65, 6.943, 18.066], [3.141, 7.038, 12.183], [10.083, 0.692, 11.398], [0.559, 6.25, 8.812], [9.084, 4.483, 6.044], [5.338, 7.148, 16.01], [1.488, 8.949, 7.615], [4.376, 3.782, 9.903], [8.576, 0.774, 6.464], [6.12, 1.372, 5.782], [6.996, 5.216, 7.745], [7.029, 0.372, 6.719], [2.076, 6.155, 11.283], [2.605, 8.134, 6.73], [6.599, 0.377, 8.343], [6.583, 7.89, 6.272], [3.117, 1.549, 17.728], [6.974, 0.861, 14.671], [6.534, 5.559, 23.619], [1.615, 0.311, 21.813], [4.968, 3.775, 19.415], [2.726, 9.058, 22.095], [5.224, 2.739, 17.681], [9.392, 3.809, 21.615], [8.035, 5.723, 20.121], [1.425, 4.641, 18.503], [0.18, 5.624, 19.828], [9.145, 4.131, 19.491], [4.092, 2.061, 23.583], [8.641, 9.294, 17.656], [0.14, 0.307, 23.2], [4.145, 0.311, 21.619], [9.341, 2.06, 23.574], [2.729, 2.06, 22.104], [7.976, 5.558, 22.091], [9.339, 5.563, 23.57], [6.536, 9.054, 23.62], [1.651, 0.831, 18.864], [1.283, 2.059, 23.627], [5.391, 0.305, 23.204], [4.143, 3.808, 21.62], [2.415, 8.619, 19.984], [10.116, 9.211, 19.058], [6.862, 3.806, 21.812], [3.664, 7.214, 19.152], [5.389, 7.306, 23.197], [9.76, 4.777, 17.615], [5.39, 3.807, 23.205], [7.978, 2.058, 22.097], [7.031, 0.072, 18.05], [3.266, 9.157, 13.482], [1.612, 3.809, 21.814], [5.316, 5.818, 19.32], [5.895, 1.997, 19.926], [9.39, 7.307, 21.608], [6.862, 0.307, 21.81], [2.766, 5.556, 19.943], [4.326, 0.219, 18.399], [7.1, 2.121, 17.986], [0.137, 3.808, 23.203], [6.88, 7.202, 19.481], [2.726, 5.56, 22.097], [1.282, 5.561, 23.621], [9.394, 0.312, 21.612], [7.324, 4.078, 18.45], [4.14, 7.306, 21.613], [6.535, 2.055, 23.624], [5.759, 10.412, 19.71], [8.466, 2.11, 19.814], [0.376, 3.014, 19.382], [10.348, 0.999, 19.512], [3.068, 3.246, 18.903], [7.587, 9.084, 20.018], [5.224, 8.452, 19.475], [8.037, 7.377, 17.853], [0.137, 7.308, 23.195], [7.726, 2.98, 16.181], [1.609, 7.309, 21.803], [4.092, 9.056, 23.57], [7.976, 9.057, 22.089], [7.993, 5.056, 16.579], [8.515, 5.347, 14.711], [6.86, 7.308, 21.802], [1.284, 9.055, 23.62], [0.653, 7.586, 19.718], [9.341, 9.059, 23.565], [4.091, 5.561, 23.575], [2.532, 5.05, 16.601], [5.942, 6.904, 12.624], [1.987, 4.117, 14.315], [1.179, 2.919, 16.75], [3.431, 2.407, 15.814], [9.537, 0.965, 17.658], [4.204, 6.95, 14.799], [4.562, 7.906, 13.124], [7.712, 8.966, 13.832], [6.149, 5.824, 16.438], [4.056, 7.368, 17.127], [9.553, 1.581, 14.964], [1.404, 0.255, 16.019], [9.553, 9.157, 15.876], [4.438, 0.738, 13.933], [1.221, 3.598, 12.856], [0.691, 9.398, 15.182], [0.15, 1.472, 16.312], [1.878, 8.185, 13.118], [5.637, 9.391, 13.095], [2.697, 6.803, 15.991]]}, "structure_after_r2SCAN": {"cell_angstrom": [10.5, 10.5, 29.0], "elements": "O O Si O O O O Si Si O O Si O O O Si O O Si Si Si O O Si O O O Si O O Si Si O O O O O Si Si O O O Si Si O O Si O O Si O O O O O O O O O Si O Si Si O O O O Si Si O O Si Hf O O O Hf Hf O O O Hf O Hf O Hf Hf O O Hf Hf O O O O Hf O O O O Hf Hf O Hf Hf O O O O O O O O O Hf Hf Hf Hf O O O O O Hf O O Hf O O O O Hf O O O Hf Hf O O O Hf O O O O O O O O O Al Ac O O O O O Ac Al Al Al Al O Al", "tags": "10001011101011000110110111110011001110110101000100010101111001010000100011221212111121222222212221121212211211221112122212211111111212221122122111111111111111111111", "positions_angstrom": [[9.066, 7.655, 12.29], [0.514, 7.755, 8.171], [7.578, 5.099, 6.21], [5.448, 2.96, 7.564], [10.272, 4.254, 12.375], [6.96, 9.418, 5.993], [1.041, 7.338, 11.713], [6.476, 5.762, 11.586], [3.312, 0.142, 9.704], [1.35, 4.02, 5.625], [0.905, 9.797, 13.149], [0.034, 3.964, 6.61], [1.49, 1.952, 12.75], [2.309, 4.759, 11.586], [3.249, 5.728, 5.856], [6.077, 6.374, 8.464], [7.47, 6.648, 5.636], [9.931, 6.343, 9.975], [8.819, 4.548, 12.892], [3.808, 7.034, 6.62], [5.134, 3.097, 11.155], [5.7, 4.383, 11.94], [5.039, 7.69, 5.791], [8.228, 2.171, 14.463], [8.013, 5.314, 11.738], [7.679, 10.367, 10.607], [6.194, 1.983, 10.505], [2.408, 3.744, 15.471], [6.71, 7.757, 7.897], [0.316, 5.029, 7.801], [6.277, 0.466, 9.923], [1.087, 0.592, 12.05], [4.504, 6.445, 7.994], [2.979, 3.756, 7.697], [8.046, 3.124, 13.192], [2.294, 0.181, 11.006], [9.901, 8.976, 10.194], [4.164, 3.02, 8.521], [9.983, 7.573, 11.041], [1.632, 7.863, 14.787], [4.05, 3.232, 5.373], [2.035, 6.255, 9.528], [5.555, 2.891, 5.958], [9.27, 10.469, 10.191], [9.461, 0.794, 8.804], [3.743, 1.508, 8.929], [9.966, 0.881, 7.274], [4.835, 10.152, 10.142], [0.534, 10.145, 6.962], [2.902, 4.169, 6.105], [2.411, 9.718, 8.701], [6.187, 6.248, 10.054], [6.595, 4.036, 5.445], [4.196, 2.263, 12.114], [0.008, 2.388, 6.998], [6.371, 8.482, 15.468], [1.814, 7.112, 17.644], [3.359, 7.243, 11.897], [10.114, 0.731, 11.36], [0.559, 6.25, 8.812], [9.084, 4.483, 6.044], [5.444, 7.208, 15.684], [1.488, 8.949, 7.615], [4.452, 3.82, 9.861], [8.576, 0.774, 6.464], [6.12, 1.372, 5.782], [6.996, 5.216, 7.745], [7.029, 0.372, 6.719], [2.296, 6.257, 11.127], [2.605, 8.134, 6.73], [6.599, 0.377, 8.343], [6.583, 7.89, 6.272], [3.178, 1.615, 17.375], [7.143, 0.993, 14.514], [6.654, 5.682, 23.232], [1.735, 0.434, 21.426], [5.145, 3.857, 18.98], [2.846, 9.181, 21.708], [5.383, 2.801, 17.273], [9.512, 3.932, 21.228], [8.161, 5.836, 19.744], [1.556, 4.687, 18.194], [0.302, 5.748, 19.452], [9.258, 4.246, 19.11], [4.212, 2.184, 23.197], [8.755, 9.411, 17.372], [0.26, 0.43, 22.814], [4.265, 0.434, 21.232], [9.461, 2.183, 23.188], [2.849, 2.184, 21.717], [8.096, 5.681, 21.704], [9.459, 5.686, 23.184], [6.656, 9.177, 23.233], [1.782, 0.958, 18.612], [1.403, 2.182, 23.24], [5.511, 0.428, 22.817], [4.263, 3.931, 21.233], [2.553, 8.751, 19.621], [10.272, 9.333, 18.732], [6.982, 3.929, 21.426], [3.832, 7.338, 18.844], [5.509, 7.429, 22.811], [9.916, 4.862, 17.272], [5.51, 3.93, 22.818], [8.098, 2.181, 21.71], [7.134, 0.192, 17.682], [3.417, 9.22, 13.437], [1.732, 3.932, 21.427], [5.453, 5.928, 18.997], [6.031, 2.112, 19.556], [9.51, 7.43, 21.221], [6.982, 0.43, 21.423], [2.852, 5.707, 19.587], [4.427, 0.293, 18.009], [7.264, 2.225, 17.558], [0.257, 3.932, 22.816], [7.018, 7.301, 19.085], [2.846, 5.683, 21.711], [1.402, 5.684, 23.234], [9.514, 0.435, 21.226], [7.437, 4.176, 18.084], [4.26, 7.429, 21.227], [6.655, 2.178, 23.237], [5.863, 10.54, 19.297], [8.586, 2.228, 19.461], [0.495, 3.119, 19.069], [10.462, 1.102, 19.191], [3.222, 3.321, 18.571], [7.757, 9.187, 19.616], [5.383, 8.571, 19.168], [8.217, 7.465, 17.491], [0.257, 7.431, 22.808], [7.944, 3.126, 15.826], [1.729, 7.432, 21.416], [4.212, 9.179, 23.183], [8.096, 9.18, 21.703], [8.18, 5.19, 16.195], [8.753, 5.342, 14.356], [6.98, 7.431, 21.415], [1.404, 9.178, 23.233], [0.814, 7.692, 19.301], [9.461, 9.182, 23.178], [4.21, 5.684, 23.188], [2.679, 5.124, 16.375], [6.104, 6.938, 12.607], [1.868, 4.306, 14.139], [1.299, 3.006, 16.511], [3.506, 2.56, 15.505], [9.655, 1.084, 17.346], [4.255, 6.968, 14.562], [4.72, 8.026, 12.915], [7.835, 9.122, 13.563], [6.318, 5.91, 16.088], [4.237, 7.444, 16.867], [9.753, 1.667, 14.656], [1.586, 0.361, 15.838], [9.716, 9.291, 15.653], [4.589, 0.789, 13.806], [1.376, 3.704, 12.597], [0.857, 9.485, 14.996], [0.294, 1.567, 16.025], [2.048, 8.285, 12.963], [5.757, 9.495, 12.739], [2.77, 6.915, 15.839]]}, "run_times": ["melt and quench of 2 cells with the learned potential PET-MAD, 64 runs (164 atoms): 2,962 to 7,570 s each on 4 vCPUs (AMD EPYC).", "r²SCAN relaxation, 128 runs (164 atoms): 256 to 1,338 s each on 16 vCPUs (AMD EPYC, Intel Xeon).", "HSE06 single point, 4 runs (164 atoms): 573 to 1,251 s each on 16 vCPUs (AMD EPYC, Intel Xeon)."]}